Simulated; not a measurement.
{"formula": "GdMgIn", "space_group": "P-62m", "property": "plasma frequency and Fermi velocity", "method": {"name": "r²SCAN", "program": "The DFT code and BoltzTraP2 26.3.1", "known_error": "In our tests on 28 metals, its plasma frequencies missed the measured ones by 13% in the median and were mostly too high, most of all in the magnets Fe and FeSn, at 1.7 and 2.6 times the measured."}, "notes": ["BoltzTraP2 interpolated the bands from 1386 irreducible k-points. The sums over the Fermi surface are at 300 K, without spin–orbit coupling. The plasma frequency is Drude's, unscreened. All electrons are taken to have one mean free path λ, which isn't calculated. Correlations that make electrons heavier are left out.", "These are the figures of the magnetic order that is given, and can change much with that order.", "The remaining notes are on the crystal's structure and ground state.", "r²SCAN can choose the wrong magnetic order in a metal."], "caution": "Some of these results are doubtful; see the notes after them.", "values": {"plasma_frequency_eV": 1.24, "rms_fermi_velocity_1e5_m_per_s": 3.3, "resistivity_times_mean_free_path_1e-16_ohm_m2": 111, "lowest_plasma_frequency_eV": 0.9, "highest_plasma_frequency_eV": 1.73, "resistivity_times_mean_free_path_along_best_axis_1e-16_ohm_m2": 60.9, "resistivity_times_mean_free_path_along_worst_axis_1e-16_ohm_m2": 187}, "structure": {"cell": {"a": 7.581, "c": 4.692}, "sites": [["Gd", "3f", 0.4322, 0, 0], ["Mg", "3g", 0.7586, 0, 0.5], ["In", "1a", 0, 0, 0], ["In", "2d", "1/3", "2/3", 0.5]], "relaxed_in": "r²SCAN", "starting_structure": "a calculated one from the Materials Project"}, "ground_state": {"method": "r²SCAN", "program": "dft", "energy_above_hull_meV_per_atom": 0, "magnetic_order": "antiferromagnetic"}, "notes_on_the_results": {"notes": ["The plasma frequency is 0.90 eV in the ab plane and 1.73 along c, with a root mean square of 1.24. On their own k-mesh, these sums have 0.14 states per eV and atom at the Fermi level.", "The resistivity times λ is 187 × 10⁻¹⁶ Ω m² in the ab plane and 60.9 along c, with a harmonic mean of 111.", "In this method it has few carriers, whose number rests on a slight overlap of the bands, so these figures are only rough.", "The remaining notes are on the crystal's structure and ground state.", "In its magnetic order, a distortion strains the crystal by up to 0.2% and shifts atoms by up to 0.01 Å, which is averaged out in the structure that is given."]}, "run_times": {"this_property": ["r²SCAN single point with band energies, 10 runs (18 atoms, 264 k-points, spin-polarised): from 91 s (bands at 40 k-points) to 6.6 min (bands at 693 k-points) on 16 vCPUs (AMD EPYC), summing to 40 min.", "BoltzTraP2, band interpolation and Boltzmann transport, 5 runs (18 atoms): from 3 s (16 bands, 40 irreducible k-points) to 16 s (18 bands, 1,386 irreducible k-points) on 4 vCPUs (AMD EPYC), summing to 32 s.", "Together these used 11 vCPU-hours."]}}